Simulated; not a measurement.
{"formula": "InCr(BO3)2", "space_group": "R-3", "property": "electronic permittivity and Born charges", "method": {"name": "HSE06 perturbation theory, with the ions held, on the structure from r²SCAN+U (U = 1 eV on Cr), in its magnetic order", "program": "dft", "known_error": "In our tests of HSE06 on 15 magnetic insulators, beside four in which it gave no value or didn't finish, the electronic permittivity was typically 6% from the measured one, and no crystal's mean error was much over 10%, except in two compounds of Eu, whose values were 20 and 51% too high."}, "notes": ["The indices and the reflectance, at normal incidence, hold well below the gap and above the vibrations, and the polarisability is by Clausius and Mossotti's relation. A single permittivity is a mean over directions, and the single index and the reflectance follow from the mean electronic permittivity. The principal indices are listed lowest first, and the birefringence is their spread.", "Tensors have x along a and y in the plane of a and b, and a Born tensor is that of the atom at its site's listed position, with a row for each direction of the field.", "The structure's stability wasn't tested in HSE06.", "The remaining notes are on the crystal's structure and ground state.", "In our tests on oxides, the gap in r²SCAN with a U missed measured ones by 0.5 eV on average, and was about as often too wide as too narrow.", "r²SCAN+U can choose the wrong magnetic order, or give one to a crystal that really has none."], "caution": "The crystal's structure or ground state is in some doubt; see the notes after the results.", "structure": {"cell": {"a": 4.711, "c": 14.91}, "sites": [["In", "3a", 0, 0, 0], ["Cr", "3b", 0, 0, 0.5], ["B", "6c", 0, 0, 0.2443], ["O", "18f", 0.0196, 0.3012, 0.2458]], "relaxed_in": "r²SCAN+U (U = 1 eV on Cr)", "starting_structure": "a calculated one, made by putting other elements into a structure from the Materials Project or the Crystallography Open Database and relaxing it with the learned potential PET-OMat"}, "values": {"electronic_permittivity": 3.66, "refractive_index": 1.91, "principal_refractive_indices": [1.835, 1.95, 1.95], "birefringence": 0.115, "reflectance_below_the_gap": 0.098, "electronic_polarisability_Å3_per_formula_unit": 10.7, "electronic_permittivity_tensor": [[3.8, 0, 0], [0, 3.8, 0], [0, 0, 3.37]], "born_charges_e": [{"site": "In", "mean": 3.63, "tensor": [[3.53, -0.02, 0], [0.02, 3.53, 0], [0, 0, 3.83]]}, {"site": "Cr", "mean": 3.34, "tensor": [[3.39, -0.01, 0], [0.01, 3.39, 0], [0, 0, 3.22]]}, {"site": "B", "mean": 2.31, "tensor": [[3.03, 0.11, 0], [-0.11, 3.03, 0], [0, 0, 0.86]]}, {"site": "O", "mean": -1.93, "tensor": [[-1.74, 0.24, 0.4], [0.3, -2.59, 0.38], [0.33, 0.3, -1.46]]}]}, "ground_state": {"method": "r²SCAN+U", "program": "dft", "energy_above_hull_meV_per_atom": 0, "magnetic_order": "ferromagnetic", "kind_of_order_is_decided_in_this_method": false}, "notes_on_the_results": {"notes": ["The remaining notes are on the crystal's structure and ground state.", "The magnetic order is undecided, since the lowest states are too close to rank with confidence.", "The gap depends on the order: in r²SCAN+U and on the same k-points, another state, with opposed spins and no net moment, has a gap that is 0.18 eV wider."]}, "run_times": {"this_property": ["HSE06 single point (10 atoms, 25 k-points, spin-polarised): 4 s on 16 vCPUs (AMD EPYC).", "HSE06 DFPT permittivity and Born charges with their ground state (10 atoms, 25 k-points, further k-points of its own for the field's response, spin-polarised): 35 s on 16 vCPUs (Intel Xeon).", "Together these used 10 vCPU-minutes."]}}